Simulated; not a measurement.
{"formula": "BaZrN2", "space_group": "P4/nmm", "property": "shifts of the vibrations at Γ with pressure", "method": {"name": "harmonic modes at Γ, from force constants by perturbation theory in r²SCAN, in cells with 2% less and more volume, with the shape and atoms relaxed", "program": "The DFT code, with our own scripts for the modes and their slopes", "known_error": "In our tests on 14 insulators without moments, half of 62 measured slopes, all under 10 cm⁻¹ per GPa, were met within 0.4, and nine in ten within 1.1."}, "notes": ["A Grüneisen parameter is −d ln ν/d ln V, and a slope is that times the frequency over the bulk modulus, both at zero pressure and 0 K.", "In our tests, two codes' Grüneisen parameters differed by up to 0.15 for lines above 170 cm⁻¹, and mostly by up to 0.4 for those from 90 to 150, and none under 90 was compared. For a line near 90 cm⁻¹ that pressure softens fast, they were −5.9 and −4.4.", "Polar modes are taken at their transverse frequencies.", "The remaining notes are on the crystal's structure and ground state.", "The gap in r²SCAN is typically 20 to 30% too narrow, by our tests."], "caution": "The crystal's structure or ground state is in some doubt; see the notes after the results.", "values": {"highest_mode_slope_cm-1_per_GPa": 5.2, "highest_mode_gruneisen_parameter": 0.78, "least_gruneisen_parameter_of_modes_from_50_cm-1": -0.02, "modes": [{"frequency_cm-1": 78, "symmetry": "Eu", "allowed_in": "infrared", "gruneisen_parameter": 3.5, "slope_cm-1_per_GPa": 2.6, "kinetic_energy_and_motion": "Ba 46%, Zr 38%, N 15%"}, {"frequency_cm-1": 80, "symmetry": "Eg", "allowed_in": "Raman", "gruneisen_parameter": 2.1, "slope_cm-1_per_GPa": 1.6, "kinetic_energy_and_motion": "Ba 99%"}, {"frequency_cm-1": 112, "symmetry": "A2u", "allowed_in": "infrared", "gruneisen_parameter": 3.8, "slope_cm-1_per_GPa": 4.0, "kinetic_energy_and_motion": "Ba 46%, Zr 34%, N 20%"}, {"frequency_cm-1": 116, "symmetry": "A1g", "allowed_in": "Raman", "gruneisen_parameter": 2.4, "slope_cm-1_per_GPa": 2.7, "kinetic_energy_and_motion": "Ba 100%"}, {"frequency_cm-1": 168, "symmetry": "Eg", "allowed_in": "Raman", "gruneisen_parameter": 1.2, "slope_cm-1_per_GPa": 1.9, "kinetic_energy_and_motion": "N 68%, Zr 31%"}, {"frequency_cm-1": 210, "symmetry": "Eu", "allowed_in": "infrared", "gruneisen_parameter": -0.02, "slope_cm-1_per_GPa": -0.1, "kinetic_energy_and_motion": "N 91%"}, {"frequency_cm-1": 231, "symmetry": "A1g", "allowed_in": "Raman", "gruneisen_parameter": 0.71, "slope_cm-1_per_GPa": 1.6, "kinetic_energy_and_motion": "Zr 89%"}, {"frequency_cm-1": 268, "symmetry": "Eg", "allowed_in": "Raman", "gruneisen_parameter": 0.31, "slope_cm-1_per_GPa": 0.8, "kinetic_energy_and_motion": "Zr 67%, N 32%"}, {"frequency_cm-1": 321, "symmetry": "B1g", "allowed_in": "Raman", "gruneisen_parameter": 0.87, "slope_cm-1_per_GPa": 2.6, "kinetic_energy_and_motion": "N 100%"}, {"frequency_cm-1": 396, "symmetry": "Eu", "allowed_in": "infrared", "gruneisen_parameter": 2.16, "slope_cm-1_per_GPa": 8.1, "kinetic_energy_and_motion": "N 83%, Zr 17%; stretches Zr–N"}, {"frequency_cm-1": 482, "symmetry": "A2u", "allowed_in": "infrared", "gruneisen_parameter": 0.47, "slope_cm-1_per_GPa": 2.2, "kinetic_energy_and_motion": "N 76%, Zr 23%"}, {"frequency_cm-1": 576, "symmetry": "Eg", "allowed_in": "Raman", "gruneisen_parameter": 1.11, "slope_cm-1_per_GPa": 6.0, "kinetic_energy_and_motion": "N 99%; stretches Zr–N"}, {"frequency_cm-1": 614, "symmetry": "A2u", "allowed_in": "infrared", "gruneisen_parameter": 1.05, "slope_cm-1_per_GPa": 6.1, "kinetic_energy_and_motion": "N 93%; stretches Zr–N"}, {"frequency_cm-1": 713, "symmetry": "A1g", "allowed_in": "Raman", "gruneisen_parameter": 0.78, "slope_cm-1_per_GPa": 5.2, "kinetic_energy_and_motion": "N 88%; stretches Zr–N"}], "bulk_modulus_GPa": 106, "percent_change_of_axes_for_1_percent_of_volume": {"a": 0.24, "c": 0.51}}, "structure": {"origin_choice": 2, "cell": {"a": 4.17, "c": 8.404}, "sites": [["Ba", "2c", 0.25, 0.25, 0.3481], ["Zr", "2c", 0.25, 0.25, 0.9124], ["N", "2a", 0.75, 0.25, 0], ["N", "2c", 0.25, 0.25, 0.6755]], "relaxed_in": "r²SCAN", "starting_structure": "a calculated one from the Materials Project"}, "ground_state": {"method": "r²SCAN", "program": "dft", "energy_above_hull_meV_per_atom": 0, "magnetic_order": "none"}, "notes_on_the_results": {"notes": ["A separate calculation of its harmonic spectrum, by frozen waves, found no imaginary mode at its own wavevectors.", "The remaining notes are on the crystal's structure and ground state.", "Learned potentials relaxed some other structures of this formula and put them higher, and DFT didn't calculate them, so one may still be lower."]}, "run_times": {"this_property": ["r²SCAN relaxation in a fixed cell, 7 runs (8 atoms, 294 k-points): from 13 s (4 steps) to 24 s (5 steps) on 4 vCPUs, summing to 2.0 min.", "r²SCAN DFPT Γ-point phonons with their ground state, 3 runs (8 atoms, 144 k-points): 13 to 15 s each on 16 vCPUs (AMD EPYC), summing to 41 s.", "Together these used 19 vCPU-minutes."]}}